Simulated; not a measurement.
{"formula": "CaCuCmO3Cl", "space_group": "P4/nmm", "property": "relaxed structure and formation energy", "method": {"name": "r²SCAN+U (U = 3 eV on Cu)", "program": "dft", "known_error": "On oxides, oxysalts and halides of mono- and divalent Cu in our tests, each left out of the fit of its elements' energies, it missed measured formation enthalpies by 0.02 eV per atom on average."}, "notes": ["DFT took every step of the relaxation. No distortion of lower symmetry was looked for, except any that an order of spins or orbitals brings, so the crystal may be unstable against one.", "The values with spin–orbit coupling rest on a further run, with no atom moved and the spins started along c. All the others leave it out. With Pa to Cm we haven't tested the coupling's effect on the formation energy against measurement, and it can differ much between functionals and between programs.", "The hull is built from a list of measured and predicted phases of these elements, in the same method. Most of those were relaxed by a learned potential and then loosely by DFT, which in a few left the potential's cell as it was.", "The energies of the metals with a U, and of O₂, F₂ and Cl₂, each have a shift that is fitted to measured formation enthalpies.", "The density takes Cm's mass number as 247.", "A label such as O1 counts that element's sites, in the structure's order.", "Our list of phases has no other structure of this formula, so none was compared.", "Nearly all the compounds of Cm from which the hull is built are copies of like elements' compounds, so a missing competing phase is likelier than usual.", "Curium has no stable isotope, so this crystal is radioactive.", "Its gap is called direct or indirect in the zone of the magnetic cell, which is twice as large as the crystal's primitive cell and folds its bands.", "Its band edges weren't searched for again with spin–orbit coupling, so its gap with that may be too wide. Its two gaps alone don't show whether spin–orbit coupling has inverted the bands.", "In our tests on ten oxides and oxychlorides of divalent Cu, the gap in r²SCAN with a U missed measured ones by 0.4 eV on average, and was from 1.0 too narrow to 0.4 too wide.", "With spin–orbit coupling a gap in r²SCAN+U is usually too narrow, unless the bands are inverted, so it needn't be nearer the real one than the gap without.", "r²SCAN+U can choose the wrong magnetic order, or give one to a crystal that really has none."], "caution": "Some of these results are doubtful; see the notes after them.", "structure": {"origin_choice": 2, "cell": {"a": 3.901, "c": 13.56}, "sites": [["Ca", "2c", 0.25, 0.25, 0.338], ["Cu", "2c", 0.25, 0.25, 0.7745], ["Cm", "2c", 0.25, 0.25, 0.0911], ["O", "2a", 0.75, 0.25, 0], ["O", "4f", 0.75, 0.25, 0.2269], ["Cl", "2c", 0.25, 0.25, 0.5754]], "relaxed_in": "r²SCAN+U (U = 3 eV on Cu)", "before_relaxation": {"source": "a guess, made by putting other elements into another crystal's structure, with its cell estimated from like compounds, by learned potentials and a fit to DFT's volumes", "space_group": "P4/nmm", "origin_choice": 2, "cell": {"a": 3.878, "c": 13.439}, "sites": [["Ca", "2c", 0.25, 0.25, 0.339], ["Cu", "2c", 0.25, 0.25, 0.7772], ["Cm", "2c", 0.25, 0.25, 0.089], ["O", "2a", 0.75, 0.25, 0], ["O", "4f", 0.75, 0.25, 0.2255], ["Cl", "2c", 0.25, 0.25, 0.574]]}}, "values": {"formation_energy_eV_per_atom": -2.587, "energy_above_hull_meV_per_atom": 10, "band_gap_eV": 0.57, "gap_is_direct": false, "least_direct_gap_eV": 0.83, "density_g_per_cm3": 6.99, "volume_Å3_per_atom": 14.74, "magnetic_order": "antiferromagnetic", "kind_of_order_is_decided_in_this_method": true, "net_moment_μB_per_formula_unit": 0.0, "formation_energy_with_spin_orbit_eV_per_atom": -2.578, "band_gap_with_spin_orbit_eV": 0.26, "dimensions_of_bonding": 3, "is_polar": false, "nearest_neighbours_Å": {"Cu–O": 1.95, "Cm–O": 2.31, "Ca–O": 2.46, "Cu–Cl": 2.7}, "neighbours": {"Ca": "4 O at 2.46 Å, 5 Cl (4 at 3.00 and 1 at 3.22 Å) and 4 Cu at 3.15 Å", "Cu": "4 O at 1.95 Å and 1 Cl at 2.70 Å [CuO₄Cl square pyramid]", "Cm": "8 O (4 at 2.31 and 4 at 2.68 Å) [CmO₈ cube]", "O1": "4 Cm at 2.31 Å", "O2": "2 Cu at 1.95 Å (179° apart), 2 Ca at 2.46 Å and 2 Cm at 2.68 Å", "Cl": "1 Cu at 2.70 Å and 5 Ca (4 at 3.00 and 1 at 3.22 Å)"}, "shortest_distances_of_other_pairs_Å": {"Cu–Cm": 3.31, "Ca–Cm": 3.35, "Cm–Cm": 3.7, "Ca–Ca": 3.9, "Cu–Cu": 3.9}, "lowest_mixture_of_other_formulas": [{"formula": "CmOCl", "space_group": "P4/nmm", "share_of_atoms": 0.429, "formation_energy_eV_per_atom": -3.308, "structure_is_by_analogy": true}, {"formula": "Ca2CuO3", "space_group": "Immm", "share_of_atoms": 0.343, "formation_energy_eV_per_atom": -2.476, "structure_is_from": "the Materials Project"}, {"formula": "CaCu3O4", "space_group": "Pm-3n", "share_of_atoms": 0.229, "formation_energy_eV_per_atom": -1.446, "structure_is_from": "the Materials Project"}], "energy_above_that_mixture_meV_per_atom": 10}, "notes_on_the_results": {"notes": ["Through its 4 O and 5 Cl, Ca shares faces with 4 Ca, 4 Cu and 1 Cm, edges with 4 Ca, and corners with 4 Ca, 1 Cu and 4 Cm. Through its 4 O and 1 Cl, Cu shares faces with 4 Ca, edges with 4 Cm, and corners with 1 Ca and 4 Cu (Cu–O–Cu 179°). Through its 8 O, Cm shares a face with 1 Ca, edges with 4 Cu and 8 Cm, and corners with 4 Ca.", "The formation energy is relative to fcc Ca, Cu's fitted energy, antiferromagnetic distorted double hcp Cm, O₂'s fitted energy and Cl₂'s fitted energy.", "The relaxed crystal is itself among the listed phases, one built by analogy with a form of CaSmCuO₃Cl.", "Occupations of the d shells' natural orbitals, out of 1 for each spin, with U = 3 eV on Cu: Cu, majority 1.00 × 3, 0.98, 0.97 and minority 1.00 × 3, 0.97, 0.44.", "The electrons with a U may settle in several states, and this is the lowest that a search found in this cell."]}, "run_times": {"relaxation_and_ground_state": ["r²SCAN+U single point, 9 runs (spin-polarised): from 27 s (28 atoms, 18 k-points, light settings) to 2.1 min (14 atoms, 144 k-points, light settings) on 4 vCPUs, summing to 11 min.", "r²SCAN+U single point, 10 runs (spin-polarised): from 19 s (28 atoms, 72 k-points, light settings) to 2.8 min (14 atoms, 486 k-points) on 16 vCPUs, summing to 8.0 min.", "r²SCAN+U relaxation, 3 runs (spin-polarised): from 1.8 min (14 atoms, 196 k-points, 8 steps) to 4.4 min (28 atoms, 64 k-points, 6 steps) on 16 vCPUs, summing to 9.8 min.", "r²SCAN+U search for the lowest filling of the orbitals (28 atoms, 8 k-points, spin-polarised, light settings): 22 s on 4 vCPUs (AMD EPYC).", "r²SCAN+U single point with band energies, 4 runs (28 atoms, spin-polarised): from 44 s (100 k-points, bands at 7 k-points) to 2.7 min (100 k-points, bands at 17 k-points) on 16 vCPUs, summing to 6.7 min.", "r²SCAN+U+SOC single point with band energies (28 atoms, 32 k-points, bands at 12 k-points): 12 min on 16 vCPUs (Intel Xeon).", "Together these used 10 vCPU-hours."]}}